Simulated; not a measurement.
{"formula": "Ti8VGe2", "space_group": "C2/m", "property": "altermagnetism and spin splitting", "method": {"name": "r²SCAN", "program": "dft", "known_error": "Its classing of a given order agreed with a second analysis for all 137 antiferromagnets in our tests, so it is as sure as the calculated order and structure."}, "notes": ["The remaining notes are on the crystal's structure and ground state.", "A non-collinear magnetic order, of which none was calculated, may be lower.", "r²SCAN can give a metal moments that are too large, or that the real one lacks, and can choose the wrong order."], "caution": "The crystal's structure or ground state is in some doubt; see the notes after the results.", "structure": {"cell": {"a": 15.315, "b": 3.781, "c": 6.948, "beta": 114.18}, "sites": [["Ti", "4i", 0.0825, 0, 0.4596], ["Ti", "4i", 0.1759, 0, 0.9268], ["Ti", "4i", 0.3333, 0, 0.7421], ["Ti", "4i", 0.4602, 0, 0.2163], ["V", "2a", 0, 0, 0], ["Ge", "4i", 0.3013, 0, 0.3272]], "relaxed_in": "r²SCAN", "starting_structure": "a calculated one from the Alexandria database"}, "values": {"is_altermagnet": false, "largest_spin_moment_within_a_sphere_μB": 1.7}, "ground_state": {"method": "r²SCAN", "program": "dft", "energy_above_hull_meV_per_atom": 97, "magnetic_order": "antiferromagnetic"}, "notes_on_the_results": {"notes": ["In the calculated order, spins are opposed in all of the V–V pairs at 3.78 Å. The real crystal's pattern can be another.", "It isn't an altermagnet, since a translation takes one spin's atoms to the other's, which makes the two spins' bands the same at every k-point. None of the orders that were searched is one.", "The remaining notes are on the crystal's structure and ground state.", "In its magnetic order, a distortion strains the crystal by up to 0.5% and shifts atoms by up to 0.05 Å, which is averaged out in the structure that is given."]}}